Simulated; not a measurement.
{"formula": "SrCa2Zn2In2", "space_group": "R-3m", "property": "plasma frequency and Fermi velocity", "method": {"name": "r²SCAN", "program": "The DFT code and BoltzTraP2 26.3.1", "known_error": "In our tests on 28 metals, its plasma frequencies missed the measured ones by 13% in the median and were mostly too high, most of all in the magnets Fe and FeSn, at 1.7 and 2.6 times the measured."}, "notes": ["BoltzTraP2 interpolated the bands from 319 irreducible k-points. The sums over the Fermi surface are at 300 K, without spin–orbit coupling. The plasma frequency is Drude's, unscreened. All electrons are taken to have one mean free path λ, which isn't calculated. Correlations that make electrons heavier are left out."], "structure": {"cell": {"a": 4.789, "c": 29.94}, "sites": [["Sr", "3a", 0, 0, 0], ["Ca", "6c", 0, 0, 0.1276], ["Zn", "6c", 0, 0, 0.4084], ["In", "6c", 0, 0, 0.2552]], "relaxed_in": "r²SCAN", "starting_structure": "a calculated one from the Alexandria database"}, "values": {"plasma_frequency_eV": 2.57, "rms_fermi_velocity_1e5_m_per_s": 4.62, "resistivity_times_mean_free_path_1e-16_ohm_m2": 36.3, "lowest_plasma_frequency_eV": 2.2, "highest_plasma_frequency_eV": 2.74, "resistivity_times_mean_free_path_along_best_axis_1e-16_ohm_m2": 31.7, "resistivity_times_mean_free_path_along_worst_axis_1e-16_ohm_m2": 51.3}, "ground_state": {"method": "r²SCAN", "program": "dft", "energy_above_hull_meV_per_atom": 52, "magnetic_order": "none"}, "notes_on_the_results": {"notes": ["The plasma frequency is 2.74 eV in the ab plane and 2.20 along c, with a root mean square of 2.57. On their own k-mesh, these sums have 0.34 states per eV and atom at the Fermi level.", "The resistivity times λ is 31.7 × 10⁻¹⁶ Ω m² in the ab plane and 51.3 along c, with a harmonic mean of 36.3."]}, "run_times": {"this_property": ["r²SCAN single point with band energies, 2 runs (7 atoms, 256 k-points): 13 s (bands at 50 k-points) and 25 s (bands at 132 k-points) on 4 vCPUs.", "r²SCAN single point with band energies, 3 runs (7 atoms, 256 k-points): from 10 s to 12 s (both of those: bands at 320 k-points) on 16 vCPUs (AMD EPYC), summing to 32 s.", "BoltzTraP2, band interpolation and Boltzmann transport, 3 runs (7 atoms, 5 bands): from 4 s (50 irreducible k-points) to 5 s (319 irreducible k-points) on 4 vCPUs (AMD EPYC), summing to 13 s.", "Together these used 12 vCPU-minutes."]}}